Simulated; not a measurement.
{"defect": "B in place of C", "passivant": "H", "place": "1.3 Å into the 4H-SiC from interface 1, the Si face, (0001), of 4H-SiC under SiO₂", "stack": "SiO₂ on the polar faces of 4H-SiC", "series": ["H beside B on the C site of 4H-SiC in a stack of SiO₂ on the polar faces of 4H-SiC, by its depth at interface 1, the Si face, (0001), of 4H-SiC under SiO₂"], "model": "The clean cell has 282 atoms and is 11.1 × 11.1 Å in the plane. It repeats 15 Å of 4H-SiC and 11 Å of amorphous SiO₂, with no vacuum. In the plane the 4H-SiC has r²SCAN's lattice constant (a = 3.078 Å). The film is one small, fully bonded network of about 2.2 g/cm³, which stands in for the glass. Interface 1 has 11 Si–O bonds to the film, with one C adatom on three Si. Interface 2 has eight C–Si and three C–O bonds to the film. The cell is one of 48 networks that were annealed by switching bonds under a model of springs, with eight H atoms on chosen sorts of site. The learned potential PET-MAD relaxed the lowest, and r²SCAN chose among eight for a low energy, a clean gap, a small field in the channel and a usual density. The cell was aged until 47 anneals and pushes with PET-MAD proposed nothing that r²SCAN put 0.01 eV lower. r²SCAN then relaxed its atoms and its period. A real interface has many local structures, and this is only one.", "method": "Plane-wave PAW DFT in our DFT code, with waves that fade out about a cutoff of 510 eV and end at 561, the one k-point (¼, ¼, ¼) and 0.01 eV of Gaussian smearing. The meta-GGA r²SCAN and the screened hybrid HSE06 each relaxed all the atoms, at a fixed lattice. The learned potential PET-MAD, which knows no charge, relaxed 54 starts of the bare defect and 110 with the passivant, and proposed their forms. Rough neutral single points, and then the relaxed states' orbitals, suggested which charges could be stable with the Fermi level between about -1.6 and 4.7 eV on HSE06's scale below. No charge past ±4 was tried, nor past ±2 in a cell that differs from the clean one only by an O atom or an added H. r²SCAN relaxed the likeliest forms, and any that were built by rule, with the charge +3, +2, +1, 0 or −1 when bare and +2, +1 or 0 with the passivant. In each charge that the bare defect or the passivated one held, it also relaxed any new form among the lowest two that another learned potential found from those forms and 32 or more distortions. For the bare and the passivated defect that search had two rounds, whose starts and forms are counted together, repeats included. The second had more and other distortions, and handed up to twice as many forms to r²SCAN. HSE06 relaxed the lowest of them, and further starts. Each charge's lowest state was then solved again with a free spin and a search for lower electronic states. A charge counts only if it stays at the defect, and its periodic images are removed by this study's own solution of Komsa and Pasquarello's model for layered dielectrics. The single points are only of the charges that HSE06 holds. So small a cell can't show a shallow level. A layer's band edges are calculated apart, in the same functional on a k-mesh, and lined up by the potential at its inner atoms. They are the bulk material's, and lack a thin layer's confinement, though a monolayer's are those of the lone sheet. A crystal's have r²SCAN's shift from spin–orbit coupling, which nothing else has, and a glass's lie in the tails of its bands. No energy has vibrations or temperature.", "known_errors": "Against 10 measured activation energies of H₂'s reaction with dangling bonds and of the H's loss, with zero-point terms, HSE06 was 0.35 eV off on average (16% of their size). That missed our marks, but beat predicting no change between like cases. The others' mean misses were: HISS 0.36 eV (17%), r²SCAN 0.39 eV (18%). At the Si and Ge of a channel, its barriers counted from H₂ in the gas were on average 0.33 eV too low (21%), and its energies to free an H atom 0.48 eV too high (18%). Some of the measured barriers count from H₂ dissolved in the oxide, which could move that first error by 0.1 eV (6%) either way. Those are all in Si, SiGe, SiC or SiO₂, and no other material's, passivant's or step's energy was checked. r²SCAN's anharmonic X–H stretches were on average 2.6% from 12 measured ones, some of them on free surfaces. That failed our check, as it did no better between like cases than predicting no change. Against 10 measured levels of dangling bonds at Si and SiC under SiO₂, HSE06 was 0.58 eV off on average (28% of the gap). That failed our check, as it did no better between like cases than predicting no change. On Si its +1/0 levels were on average 0.31 eV too low (28%), and its 0/−1 levels 0.13 eV too high (12%). On SiC those of a C adatom over a second-layer C, which may not be the measured centre, were 2.01 eV too high (62%). On the hollow site, which was tried afterwards, its +1/0 level was 0.43 eV too low (13%), and its 0/−1 level 0.92 eV too high (28%). Against 46 measured levels of main-group defects in bulk crystals, placed in the middle of such stacks' channels, HSE06 gave a value for 43, and was 0.13 eV off on average (7% of the gap). That missed our marks, but beat predicting no change between like cases. Against 24 measured levels of transition metals placed likewise, HSE06 was 0.18 eV off on average (13% of the gap). That passed our check. Against 9 measured levels in insulators, which are less surely assigned, HSE06 gave a value for 7, and was 0.54 eV off on average (8% of the insulator's calculated gap), mostly too low. That missed our marks, but beat predicting no change between like cases. Against 36 measured valence offsets at insulators, HSE06 was 0.73 eV off on average (36% of their size), mostly too low. That missed our marks, but beat predicting no change between like cases. HSE06's isotropic hyperfine couplings were a median of 22% from 9 measured ones. That missed our marks, but beat predicting no change between like cases. This stack's HSE06 barrier for holes from 4H-SiC into amorphous SiO₂, at its (0001) face, is 0.64 eV (23%) under the median of 4 laboratories' measurements, which span 1.1 eV. This stack's HSE06 barrier for electrons from the valence edge of 4H-SiC into amorphous SiO₂, at its (0001) face, is 0.72 eV (12%) under one laboratory's measurement. A 4×4 k-mesh moved r²SCAN's formation energies of seven defects by up to 0.03 eV (about 1%) in a stack on Si that is 12 Å wide, and a Si vacancy's by 0.18 eV (about 5%) in one of 11 Å. The search for forms had one round unless the method says two, and it can miss a lower one, above all in a glass. After one round, a harder search put some charge over 0.1 eV lower in r²SCAN in 18 of 70 random defects, by 0.55 eV on average (19% of those formation energies) and up to 1.3. After two, a third round did so in 8 of 50 others, by 0.47 eV on average (23% of those formation energies) and up to 1.0. A state with fewer than two unpaired electrons had our DFT code's light search for lower electronic states, and its standard one lowered none of 180 such states. In 139 defects, VASP's r²SCAN levels on the same structures differed by 0.02 eV on average (0.8% of the first layer's HSE06 gap). In 73 cases drawn at random, a wider search from another seed found a passivated form over 0.1 eV lower in r²SCAN for 21, by up to 3.44 eV (74% of its binding energy). In 69 cases, VASP's r²SCAN binding energy on the same structures differed by 0.03 eV on average (0.5%).", "notes": ["The lone interstitial: In HSE06's charge +1 it brings the new bonds Si87–H283 and C102–H283. In HSE06's charge −1 it brings the new bonds Si76–H283, Si81–H283, Si87–H283 and Si116–H283.", "At a level outside the gap of 4H-SiC, one of the two charges would in time give its carrier to those bands. It stays at the defect here, since this thin cell's gap is wider or its own atoms hold it.", "Bare: In HSE06 these atoms have left their sites in the clean stack, by up to 2.5 Å: in charge +1, B283 and Si169. The energies and levels of such a charge include that rearrangement.", "With the passivant: In HSE06 these atoms have left their sites in the clean stack, by up to 2.4 Å: in charge +2, B283 and Si169. The energies and levels of such a charge include that rearrangement.", "With the passivant: The defect may have further levels in its own layer's wider gap, since a charge whose orbital lies in the bands of 4H-SiC can't be kept on it here.", "With the passivant: In charge +2 it lies 0.7 Å into the amorphous SiO₂ from interface 1, the Si face, (0001), of 4H-SiC under SiO₂.", "With the passivant: In charge +1 it lies 0.3 Å into the amorphous SiO₂ from interface 1, the Si face, (0001), of 4H-SiC under SiO₂.", "With the passivant: In charge 0 it lies 0.2 Å into the amorphous SiO₂ from interface 1, the Si face, (0001), of 4H-SiC under SiO₂."], "conventions": "Edges, levels and orbitals count from each functional's own valence edge of 4H-SiC, where that layer comes nearest to the bare defect, though a lone interstitial inside that layer counts from the edge at its own place. A built-in field makes that edge vary with depth, which moves any energy that changes the charge. A binding energy is what it takes to remove the passivant, and a reaction energy is negative where passivation gives energy off. An energy at an edge or at mid-gap has the Fermi level there in 4H-SiC, and each defect in its lowest held charge. Atoms keep their numbers in the clean stack, added ones follow those, and z runs across the layers. Each near atom is at its periodic image nearest the defect, so a bond may cross the cell's edge. An IAO charge is an atom's charge in our DFT code's intrinsic atomic orbitals.", "band_edges_eV": {"HSE06": {"4H-SiC": {"valence": 0.0, "conduction": 3.13}, "amorphous SiO₂": {"valence": -2.17, "conduction": 5.31}}, "HISS": {"4H-SiC": {"valence": 0.0, "conduction": 3.67}, "amorphous SiO₂": {"valence": -2.54, "conduction": 6.0}}, "TASK": {"4H-SiC": {"valence": 0.0, "conduction": 2.96}, "amorphous SiO₂": {"valence": -2.01, "conduction": 6.49}}, "r²SCAN": {"4H-SiC": {"valence": 0.0, "conduction": 2.6}, "amorphous SiO₂": {"valence": -1.75, "conduction": 4.61}}, "G₀W₀ from HSE06, in the bulk crystal, on HSE06's scale, with no like correction to the defect's levels": {"known_error": "G₀W₀'s edges aren't shown to be better than the hybrids'. It has no vertex terms or vibrations, its gap of Si is 1.41 eV, or 26% over the 1.12 measured at room temperature, and a start from r²SCAN made seven crystals' gaps 6 to 15% narrower.", "4H-SiC": {"valence": -0.68, "conduction": 3.01}}}, "binding_energy_eV": {"against a free H atom": {"with both in charge +1": {"HSE06": 4.19, "HISS": 4.38, "r²SCAN": 4.34}, "with both in charge 0": {"HSE06": 3.27, "HISS": 3.4, "r²SCAN": 3.08}, "at the valence edge": {"HSE06": 3.35, "HISS": 3.71, "r²SCAN": 3.08}, "at mid-gap": {"HSE06": 2.37, "HISS": 2.47, "r²SCAN": 2.2}, "at the conduction edge": {"HSE06": 0.81, "HISS": 0.64, "r²SCAN": 0.9}}, "against interstitial H, as found at one place 7.0 Å into the 4H-SiC": {"at the valence edge, where HSE06 gives that the charge +1": {"HSE06": 1.68, "r²SCAN": 1.74}, "at mid-gap, where HSE06 gives that the charge +1": {"HSE06": 2.27, "r²SCAN": 2.16}, "at the conduction edge, where HSE06 gives that the charge −1": {"HSE06": -0.42, "r²SCAN": -0.26}}}, "reaction_energy_at_mid-gap_eV": {"exchanging atoms with H₂ molecules": {"HSE06": -0.11, "HISS": -0.21, "r²SCAN": 0.13}}, "effect on the gap of 4H-SiC": {"bare, it has a deep level in the gap; with the passivant, it has a deep level in the gap": ["HSE06", "HISS"], "bare, it has a deep level in the gap; with the passivant, it is neutral across the gap": ["TASK", "r²SCAN"]}, "lowest_held_charges_as_the_Fermi_level_rises_through_that_gap": {"bare": {"HSE06": ["0", "−1"], "HISS": ["0", "−1"], "TASK": ["0", "−1"], "r²SCAN": ["0", "−1"]}, "passivated": {"HSE06": ["+1", "0"], "HISS": ["+1", "0"], "TASK": ["0"], "r²SCAN": ["0"]}}, "charge_transition_levels_eV": {"bare": {"+1/0": {"HSE06": -0.84, "HISS": -0.67, "TASK": -1.73, "r²SCAN": -1.42}, "0/−1": {"HSE06": 0.67, "HISS": 0.91, "TASK": 0.45, "r²SCAN": 0.42}}, "passivated": {"+2/+1": {"HSE06": -1.28, "HISS": -1.2, "TASK": -2.2, "r²SCAN": -1.82}, "+1/0": {"HSE06": 0.08, "HISS": 0.31, "TASK": -0.18, "r²SCAN": -0.16}}}, "agreement_of_the_functionals": {"spread_of_the_binding_energy_at_mid-gap": "0.27 eV, or 11% of HSE06's binding energy", "all_give_the_reaction_with_the_elements_one_sign": false}, "bare_at_mid-gap_in_HSE06": [{"charge": "−1", "net_spin_moment_mu_B": 0, "atoms": [{"atom": "B283", "bonds_angstrom": {"Si167": 1.915, "Si169": 1.918, "Si174": 1.948, "Si147": 1.957}, "bond_angles_degrees": [105.8, 106.0, 109.0, 110.4, 111.8, 113.3], "iao_charge": -1.21}], "new_bonds_angstrom": {"Si147–B283": 1.96, "Si167–B283": 1.91, "Si169–B283": 1.92, "Si174–B283": 1.95}, "largest_move_of_a_host_atom_angstrom": {"within 5 Å": 0.18, "beyond": 0.1}, "localised_orbitals": [{"eV": -0.09, "spin": "both", "filling": 1.0, "share_on_the_near_atoms": 0.59, "largest_shares": {"B283": 0.21, "Si147": 0.09, "C125": 0.06, "Si174": 0.05}}, {"eV": 0.32, "spin": "both", "filling": 1.0, "share_on_the_near_atoms": 0.75, "largest_shares": {"B283": 0.24, "Si169": 0.07, "Si174": 0.07, "C156": 0.06}}, {"eV": 0.52, "spin": "both", "filling": 1.0, "share_on_the_near_atoms": 0.7, "largest_shares": {"B283": 0.2, "Si167": 0.08, "C151": 0.07, "C164": 0.07}}], "included_correction_for_periodic_images_eV": 0.11}], "passivated_in_HSE06": [{"charge": "+2", "net_spin_moment_mu_B": 0, "atoms": [{"atom": "B283", "bonds_angstrom": {"O253": 1.519, "C157": 1.585, "C164": 1.599}, "bond_angles_degrees": [113.6, 114.1, 132.2], "iao_charge": 0.26}, {"atom": "H284", "bonds_angstrom": {"O190": 1.002}, "iao_charge": 0.41}, {"atom": "C157", "bonds_angstrom": {"B283": 1.585, "Si170": 1.905, "Si175": 1.947, "Si142": 1.97}, "bond_angles_degrees": [103.3, 104.5, 105.4, 107.7, 110.8, 123.3], "iao_charge": -0.86, "iao_charge_in_the_clean_stack": -1.06}, {"atom": "Si169", "bonds_angstrom": {"O253": 1.882, "Si167": 2.202, "Si174": 2.222, "Si147": 2.481}, "bond_angles_degrees": [95.1, 99.3, 104.9, 109.2, 115.1, 133.1], "iao_charge": 0.23, "iao_charge_in_the_clean_stack": 1.29}, {"atom": "C164", "bonds_angstrom": {"B283": 1.599, "Si180": 1.894, "Si149": 1.927, "Si177": 1.962}, "bond_angles_degrees": [98.0, 106.0, 106.3, 107.0, 112.9, 125.0], "iao_charge": -0.89, "iao_charge_in_the_clean_stack": -1.1}], "new_bonds_angstrom": {"Si147–Si169": 2.48, "C157–B283": 1.59, "C164–B283": 1.6, "Si167–Si169": 2.2, "Si169–Si174": 2.22, "O190–H284": 1.0, "O253–B283": 1.52}, "broken_bonds_angstrom": {"C157–Si169": 3.08, "C164–Si169": 2.98}, "largest_move_of_a_host_atom_angstrom": {"within 5 Å": 1.68, "beyond": 0.41}, "localised_orbitals": [{"eV": 1.63, "spin": "both", "filling": 0.0, "share_on_the_near_atoms": 0.61, "largest_shares": {"Si169": 0.19, "B283": 0.18, "Si147": 0.1, "O253": 0.08}}], "included_correction_for_periodic_images_eV": 0.56}, {"charge": "+1", "net_spin_moment_mu_B": 1, "atoms": [{"atom": "B283", "bonds_angstrom": {"Si167": 1.921, "Si174": 1.971, "Si147": 2.023, "Si169": 2.062}, "bond_angles_degrees": [100.3, 106.0, 108.5, 112.1, 112.1, 116.5], "iao_charge": -0.98}, {"atom": "H284", "bonds_angstrom": {"O238": 1.011}, "iao_charge": 0.41}], "new_bonds_angstrom": {"Si147–B283": 2.02, "Si167–B283": 1.92, "Si169–B283": 2.06, "Si174–B283": 1.97, "O238–H284": 1.01}, "largest_move_of_a_host_atom_angstrom": {"within 5 Å": 0.24, "beyond": 0.14}, "hirshfeld_spins": {"B283": 0.29, "Si169": 0.17, "Si147": 0.06, "C131": 0.05}, "hyperfine_couplings_MHz": [{"atom": "Si169", "isotope": "Si-29", "isotropic": -94.0, "principal_values": [-151.6, -65.5, -64.9]}, {"atom": "B283", "isotope": "B-11", "isotropic": 7.8, "principal_values": [-19.1, -18.9, 61.4]}, {"atom": "O253", "isotope": "O-17", "isotropic": -30.8, "principal_values": [-49.3, -21.8, -21.2]}, {"atom": "C164", "isotope": "C-13", "isotropic": 16.7, "principal_values": [9.8, 10.1, 30.2]}], "localised_orbitals": [{"eV": 0.45, "spin": "down", "filling": 0.0, "share_on_the_near_atoms": 0.79, "largest_shares": {"B283": 0.31, "Si169": 0.14, "C131": 0.06, "Si147": 0.05}}], "included_correction_for_periodic_images_eV": 0.14}, {"charge": "0", "net_spin_moment_mu_B": 0, "atoms": [{"atom": "B283", "bonds_angstrom": {"Si167": 1.892, "Si169": 1.921, "Si174": 1.953, "Si147": 1.977}, "bond_angles_degrees": [102.9, 105.2, 108.9, 111.3, 113.4, 114.1], "iao_charge": -1.2}, {"atom": "H284", "bonds_angstrom": {"O238": 1.002}, "iao_charge": 0.41}], "new_bonds_angstrom": {"Si147–B283": 1.98, "Si167–B283": 1.89, "Si169–B283": 1.92, "Si174–B283": 1.95, "O238–H284": 1.0}, "largest_move_of_a_host_atom_angstrom": {"within 5 Å": 0.22, "beyond": 0.12}, "included_correction_for_periodic_images_eV": -0.02, "near_atoms_angstrom": {"Si167": [-0.87, 0.6, -1.01], "O238": [-1.16, 0.58, 0.79], "B283": [0.42, -0.71, -1.46], "H284": [-0.42, 0.71, 1.46], "O253": [2.2, -0.13, 0.69], "Si169": [2.19, -0.15, -0.95], "Si174": [-0.06, -2.5, -0.85], "O232": [0.7, 0.84, 2.67], "O241": [-0.33, -2.83, 0.77], "Si219": [-2.65, -0.05, 1.35], "C151": [-2.58, 0.11, -1.62], "Si215": [2.16, 0.13, 2.25], "O230": [1.45, 3.01, 0.67], "Si147": [0.42, -0.68, -3.43], "C156": [-1.74, -2.91, -1.62], "O267": [-2.43, -0.2, 2.93], "C164": [3.45, -1.41, -1.59], "C161": [1.32, -3.66, -1.51], "Si199": [0.46, 1.59, 4.14]}}], "hydrogen's_vibrations_in_r²SCAN": {"charge": "0", "stretches_with_only_that_bond's_atoms_moving_per_cm": [{"bond": "O238–H284", "length_angstrom": 1.007, "with_H": {"harmonic": 2922, "anharmonic_fundamental": 2460}, "with_D": {"harmonic": 2128, "anharmonic_fundamental": 1893}}], "harmonic_modes_of_its_H_with_all_other_atoms_held_per_cm": [798, 1223, 2829], "their_zero_point_energy_eV": {"H": 0.301, "D": 0.213}}, "higher_forms_with_the_passivant": {"charge +2": {"r²SCAN": [{"eV_higher": 0.67, "net_spin_moment_mu_B": 0, "new_bonds_angstrom": {"Si147–Si169": 2.5, "C157–B283": 1.6, "C164–B283": 1.59, "Si167–Si169": 2.2, "Si169–Si174": 2.22, "O230–H284": 0.99, "O253–B283": 1.53}, "broken_bonds_angstrom": {"C157–Si169": 3.07, "C164–Si169": 2.96}}, {"eV_higher": 0.82, "net_spin_moment_mu_B": 0, "new_bonds_angstrom": {"Si147–Si169": 2.47, "C157–B283": 1.58, "C164–B283": 1.59, "Si167–Si169": 2.2, "Si169–Si174": 2.22, "Si169–B283": 2.23, "O253–B283": 1.56, "O278–H284": 1.0}, "broken_bonds_angstrom": {"C157–Si169": 3.06, "C164–Si169": 2.95}}, {"eV_higher": 1.42, "net_spin_moment_mu_B": 0, "new_bonds_angstrom": {"Si147–Si169": 2.27, "C157–B283": 1.57, "C164–B283": 1.6, "Si167–Si169": 2.23, "Si169–Si174": 2.23, "Si169–B283": 2.3, "O253–B283": 1.59, "O253–H284": 1.0}, "broken_bonds_angstrom": {"C157–Si169": 3.07, "C164–Si169": 2.78, "Si169–O253": 2.71}}]}, "charge +1": {"r²SCAN": [{"eV_higher": 0.07, "net_spin_moment_mu_B": 1, "new_bonds_angstrom": {"Si147–B283": 1.99, "Si167–B283": 1.96, "Si169–B283": 1.97, "Si174–B283": 1.96, "O232–H284": 1.04}}, {"eV_higher": 0.42, "net_spin_moment_mu_B": 1, "new_bonds_angstrom": {"Si147–B283": 1.99, "Si167–B283": 1.97, "Si169–B283": 2.0, "Si174–B283": 1.93, "O241–H284": 1.03}}, {"eV_higher": 0.59, "net_spin_moment_mu_B": 1, "new_bonds_angstrom": {"Si147–B283": 1.99, "Si167–B283": 1.99, "Si169–B283": 1.91, "Si174–B283": 1.98, "O253–H284": 1.01}}, {"eV_higher": 2.16, "net_spin_moment_mu_B": 1, "new_bonds_angstrom": {"Si147–Si169": 2.27, "C157–B283": 1.66, "C164–B283": 1.69, "Si167–Si169": 2.2, "Si169–Si174": 2.22, "Si169–B283": 2.12, "O190–H284": 1.0, "O253–B283": 1.44}, "broken_bonds_angstrom": {"C157–Si169": 3.0, "C164–Si169": 2.9, "Si169–O253": 2.56}}]}, "charge 0": {"HSE06": [{"eV_higher": 0.29, "net_spin_moment_mu_B": 0, "new_bonds_angstrom": {"Si147–B283": 2.01, "Si167–B283": 1.95, "Si169–B283": 2.0, "Si174–H284": 1.74, "B283–H284": 1.21}}], "r²SCAN": [{"eV_higher": 0.19, "net_spin_moment_mu_B": 0, "new_bonds_angstrom": {"Si147–B283": 2.01, "Si167–B283": 1.95, "Si169–B283": 2.0, "Si174–H284": 1.74, "B283–H284": 1.21}}, {"eV_higher": 0.25, "net_spin_moment_mu_B": 0, "new_bonds_angstrom": {"Si147–B283": 2.02, "Si167–H284": 1.74, "Si169–H284": 1.78, "Si174–B283": 1.99, "B283–H284": 1.2}}, {"eV_higher": 0.45, "net_spin_moment_mu_B": 0, "new_bonds_angstrom": {"Si147–H284": 1.67, "Si167–B283": 1.95, "Si169–B283": 1.95, "Si174–H284": 1.81, "B283–H284": 1.19}}, {"eV_higher": 0.5, "net_spin_moment_mu_B": 0, "new_bonds_angstrom": {"Si147–B283": 1.96, "Si167–B283": 1.9, "Si169–B283": 1.92, "Si174–B283": 1.94, "O225–H284": 0.98}}, {"eV_higher": 0.54, "net_spin_moment_mu_B": 0, "new_bonds_angstrom": {"Si147–H284": 1.78, "Si167–B283": 1.94, "Si169–H284": 1.75, "Si174–B283": 1.98, "B283–H284": 1.19}}, {"eV_higher": 0.72, "net_spin_moment_mu_B": 0, "new_bonds_angstrom": {"Si147–B283": 2.0, "Si167–B283": 1.92, "Si169–B283": 1.89, "Si174–B283": 1.95, "O253–H284": 1.02}}, {"eV_higher": 1.27, "net_spin_moment_mu_B": 0, "new_bonds_angstrom": {"Si147–B283": 1.99, "C156–H284": 1.11, "Si167–B283": 1.93, "Si169–B283": 1.93, "Si174–B283": 1.92, "Si174–H284": 1.69}, "broken_bonds_angstrom": {"C156–Si174": 2.57}}]}}, "run_times": ["r²SCAN relaxation in our DFT code, 19 runs (282 to 283 atoms): 48 to 201 s each on 16 vCPUs (AMD EPYC).", "search of the defect's forms with the learned potential PET-MAD, 6 runs (282 to 283 atoms): 301 to 1,053 s each on 16 vCPUs (AMD EPYC, Intel Xeon).", "r²SCAN single point with a search for lower states in our DFT code, 4 runs (282 to 283 atoms): 88 to 113 s each on 16 vCPUs (AMD EPYC).", "r²SCAN rough single points on the proposed forms in our DFT code, 14 runs (282 to 283 atoms): 20 to 339 s each on 16 vCPUs (AMD EPYC, AMD EPYC 9755, Intel Xeon 6975P-C, Intel Xeon Platinum 8259CL).", "r²SCAN relaxation in our DFT code, 47 runs (282 to 283 atoms): 10 to 28 s each on one H100.", "relaxations with a learned potential, and not DFT, 16 runs (282 to 283 atoms): 4 to 19 s each on one shared H100.", "r²SCAN single point with a search for lower states in our DFT code, 11 runs (282 to 283 atoms): 11 to 31 s each on one H100.", "HSE06 relaxation in our DFT code, 6 runs (282 to 283 atoms): 197 to 437 s each on 16 vCPUs (AMD EPYC).", "HSE06 single point with a search for lower states in our DFT code, 4 runs (282 to 283 atoms): 28 to 41 s each on one H200.", "HSE06 relaxation in our DFT code, 8 runs (282 to 283 atoms): 14 to 36 s each on one H100.", "HSE06 single point with a search for lower states in our DFT code, 6 runs (282 to 283 atoms): 30 to 38 s each on one H100.", "HISS single point with a search for lower states in our DFT code, 6 runs (282 to 283 atoms): 45 to 56 s each on one H100.", "HISS single point with a search for lower states in our DFT code (282 atoms): 53 s on one H200.", "TASK single point with a search for lower states in our DFT code, 6 runs (282 to 283 atoms): 11 to 18 s each on one H100.", "TASK single point with a search for lower states in our DFT code (282 atoms): 84 s on 16 vCPUs (AMD EPYC).", "r²SCAN displacements of hydrogen in our DFT code (283 atoms): 600 s on 16 vCPUs (Intel Xeon 6975P-C)."]}